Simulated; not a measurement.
{"material": "amorphous Mg₂P₂O₇ on Si", "family": "amorphous insulators on silicon, germanium and other cubic channels", "design": {"channel": "Si", "host": "P", "guest": "Mg", "share": 0.5, "nitrogen": 0}, "what": "one periodic stack of amorphous Mg₂P₂O₇ and Si(001), with two interfaces", "formula": "Mg24O100P24Si88", "method": "A stack is periodic, with two abrupt interfaces on Si(001), and has no native oxide, interlayer, hydrogen or fixed charge. The insulator has just enough extra anions to take the electrons of the faces' cut bonds. The insulator was melted and quenched between the faces by the learned potential PET-MAD, with every mass set to 25 u, under restraints that keep the channel whole, its back bonds free of anions, the anions apart and the film unpolarised. Then r²SCAN relaxed it for up to about eight steps at one k-point, with the channel's inner planes held, and lined up the two sides by the potentials at their atoms. The insulator's edges are medians over 6 cells of the glass alone, which PET-MAD quenched and r²SCAN relaxed. They are from PBE0 with 1/ε∞ of exact exchange, in one snapshot of PET-MAD's zero-point and 300 K vibrations. The channel's edges are HSE06's at r²SCAN's lattice, with the valence edge raised as spin–orbit coupling raises r²SCAN's. The code is our DFT code, but for the channel's lattice and spin–orbit shift and the glass's ε∞, which are VASP's.", "check_against_measurements": {"summary": "This method failed its check, against internal photoemission from one group on 12 channels and photoemission from seven groups on silicon. Between channels, a change in the insulator's conduction edge over the channel's valence edge was 0.68 eV off (root mean square), where 0.5 was allowed and predicting no change gives 0.70. A change of insulator was 0.69 eV off for electrons, against 0.64, and 0.87 for holes, against 0.92. Without silica, both were about twice as far off as predicting no change. Against internal photoemission, the conduction edges of insulators other than silica lay 0.5 eV too low on silicon, on average, and 0.5 eV too high on germanium. Barriers for holes were 0.7 eV too high on average, and Al₂O₃'s and HfO₂'s on silicon 0.9 to 2.3 eV too high. Nine of the alloy channels weren't compared, SiGe among them. The channel's gap, which the barrier for electrons subtracts, is unchecked, as are the density, the permittivity and the bonds.", "properties": {}}, "caveats": ["The potential feels no long-range field, and it sets where the ions near the interface end up, and so the interface's dipole. Melting eight pairs again in r²SCAN moved their mean barriers by up to 0.7 eV, and the standard errors leave that out.", "A stack has a gap if r²SCAN gives it over 0.3 eV at its one k-point. The others are averaged in, and the mean is unsound if they are the majority.", "By our own rule, a cell is partly crystallised if its cations' strongest Bragg peak is over half a perfect crystal's. Glassy ones have 0.15 to 0.4 of it, and some lie between.", "The hybrid's gaps of these glasses can miss those of real films by about 2 eV either way. Silica's is 9.9 eV against a measured 8.9 (Afanas'ev and Stesmans, 2000)."], "against_photoemission": "This very pair wasn't compared. In the check's MgO on Si, the insulator's conduction edge over the channel's valence edge is 0.80 eV below one group's measured value, and the barrier for holes is 0.31 eV above what follows from that group's gap of the insulator. This design may miss by another amount.", "this_stack": {"electron_barrier_ev": null, "hole_barrier_ev": null, "r2scan_gap_at_one_k_point_ev": 0.202}, "mean_of_all_stacks": {"electron_barrier_ev": null, "hole_barrier_ev": null, "percent_with_a_gap": 30.0}, "partly_crystallised": false, "strongest_bragg_peak_of_the_cations": 0.182, "mean_atom_of_the_channel_faces": {"bonds_to_insulator_anions": 2.0, "bonds_to_insulator_cations": 0.0, "bonds_along_the_face": 0.0, "share_with_under_four_bonds": 0.0}, "largest_force_left_ev_angstrom": 0.067, "quench_ps": 14.4, "structure_from_learned_potential": {"lattice_angstrom": [[10.88, 0.0, 0.0], [0.0, 10.88, 0.0], [0.0, 0.0, 32.719]], "sites_fractional": [["Si", 0.9617, 0.9819, 0.4225], ["Si", 0.2853, 0.2848, 0.422], ["Si", 0.0334, 0.5271, 0.4133], ["Si", 0.2306, 0.7388, 0.413], ["Si", 0.5116, 0.0161, 0.4155], ["Si", 0.7139, 0.2291, 0.4212], ["Si", 0.4809, 0.4996, 0.4111], ["Si", 0.7782, 0.7556, 0.4136], ["Si", 0.134, 0.3728, 0.3761], ["Si", 0.3737, 0.1325, 0.3762], ["Si", 0.1167, 0.8875, 0.3774], ["Si", 0.3672, 0.6304, 0.3701], ["Si", 0.6253, 0.3773, 0.3755], ["Si", 0.865, 0.1264, 0.3778], ["Si", 0.6245, 0.8692, 0.3766], ["Si", 0.8859, 0.6235, 0.3712], ["Si", 0.9987, 0.2482, 0.3358], ["Si", 0.2485, 0.0042, 0.3348], ["Si", 0.0059, 0.7568, 0.3321], ["Si", 0.2473, 0.4974, 0.3312], ["Si", 0.5004, 0.2523, 0.333], ["Si", 0.7483, 0.999, 0.3339], ["Si", 0.5013, 0.7517, 0.3323], ["Si", 0.7515, 0.499, 0.3331], ["Si", 0.125, 0.125, 0.291], ["Si", 0.375, 0.375, 0.291], ["Si", 0.125, 0.625, 0.291], ["Si", 0.375, 0.875, 0.291], ["Si", 0.625, 0.125, 0.291], ["Si", 0.875, 0.375, 0.291], ["Si", 0.625, 0.625, 0.291], ["Si", 0.875, 0.875, 0.291], ["Si", 0.0, 0.0, 0.2494], ["Si", 0.25, 0.25, 0.2494], ["Si", 0.0, 0.5, 0.2494], ["Si", 0.25, 0.75, 0.2494], ["Si", 0.5, 0.0, 0.2494], ["Si", 0.75, 0.25, 0.2494], ["Si", 0.5, 0.5, 0.2494], ["Si", 0.75, 0.75, 0.2494], ["Si", 0.125, 0.375, 0.2078], ["Si", 0.375, 0.125, 0.2078], ["Si", 0.125, 0.875, 0.2078], ["Si", 0.375, 0.625, 0.2078], ["Si", 0.625, 0.375, 0.2078], ["Si", 0.875, 0.125, 0.2078], ["Si", 0.625, 0.875, 0.2078], ["Si", 0.875, 0.625, 0.2078], ["Si", 0.0, 0.25, 0.1663], ["Si", 0.25, 0.0, 0.1663], ["Si", 0.0, 0.75, 0.1663], ["Si", 0.25, 0.5, 0.1663], ["Si", 0.5, 0.25, 0.1663], ["Si", 0.75, 0.0, 0.1663], ["Si", 0.5, 0.75, 0.1663], ["Si", 0.75, 0.5, 0.1663], ["Si", 0.125, 0.125, 0.1247], ["Si", 0.375, 0.375, 0.1247], ["Si", 0.125, 0.625, 0.1247], ["Si", 0.375, 0.875, 0.1247], ["Si", 0.625, 0.125, 0.1247], ["Si", 0.875, 0.375, 0.1247], ["Si", 0.625, 0.625, 0.1247], ["Si", 0.875, 0.875, 0.1247], ["Si", 0.994, 0.0029, 0.0839], ["Si", 0.2533, 0.2499, 0.0806], ["Si", 0.0005, 0.4951, 0.0808], ["Si", 0.2467, 0.7555, 0.0852], ["Si", 0.4975, 0.9982, 0.0817], ["Si", 0.7496, 0.2515, 0.083], ["Si", 0.4984, 0.4968, 0.0843], ["Si", 0.7522, 0.7478, 0.0816], ["Si", 0.1318, 0.3758, 0.0373], ["Si", 0.3731, 0.1183, 0.0371], ["Si", 0.1162, 0.8742, 0.044], ["Si", 0.3721, 0.6286, 0.0473], ["Si", 0.6147, 0.3656, 0.0418], ["Si", 0.8759, 0.13, 0.0409], ["Si", 0.6232, 0.8715, 0.0406], ["Si", 0.8667, 0.6126, 0.038], ["Si", 0.0161, 0.2354, 0.9968], ["Si", 0.2118, 0.0162, 0.0008], ["Si", 0.0193, 0.7237, 0.0037], ["Si", 0.2437, 0.5323, 0.9999], ["Si", 0.52, 0.2208, 0.995], ["Si", 0.7302, 0.0196, 0.0019], ["Si", 0.5035, 0.7299, 0.0022], ["Si", 0.7053, 0.5107, 0.9983], ["O", 0.6548, 0.9196, 0.7626], ["O", 0.9654, 0.2944, 0.7885], ["O", 0.7994, 0.5873, 0.587], ["O", 0.2352, 0.9358, 0.9573], ["O", 0.2425, 0.2489, 0.4665], ["O", 0.4727, 0.2824, 0.9536], ["O", 0.9767, 0.725, 0.7687], ["O", 0.7082, 0.4498, 0.9532], ["O", 0.2962, 0.0598, 0.7761], ["O", 0.4299, 0.2208, 0.5295], ["O", 0.9897, 0.1182, 0.8585], ["P", 0.0173, 0.4118, 0.4967], ["P", 0.1615, 0.2723, 0.5908], ["O", 0.4265, 0.2569, 0.6669], ["O", 0.7875, 0.2809, 0.5732], ["P", 0.5248, 0.8669, 0.6514], ["O", 0.2618, 0.6446, 0.7676], ["Mg", 0.5746, 0.0184, 0.7164], ["O", 0.8956, 0.2237, 0.671], ["P", 0.6213, 0.6559, 0.478], ["O", 0.6296, 0.1185, 0.9847], ["O", 0.5637, 0.7239, 0.853], ["O", 0.5768, 0.3782, 0.7114], ["P", 0.7149, 0.976, 0.8011], ["O", 0.8105, 0.3629, 0.7358], ["P", 0.05, 0.0055, 0.875], ["O", 0.7422, 0.2883, 0.4635], ["Mg", 0.6382, 0.7504, 0.7333], ["P", 0.4778, 0.1299, 0.5602], ["O", 0.1308, 0.6325, 0.99], ["O", 0.6671, 0.3422, 0.8085], ["O", 0.5888, 0.7787, 0.4939], ["Mg", 0.1047, 0.6057, 0.7924], ["Mg", 0.5253, 0.8523, 0.5479], ["O", 0.7979, 0.3383, 0.8703], ["O", 0.4485, 0.9605, 0.4565], ["O", 0.2971, 0.3007, 0.8758], ["O", 0.1399, 0.1932, 0.5535], ["O", 0.0503, 0.3562, 0.603], ["O", 0.0974, 0.9759, 0.7554], ["P", 0.864, 0.638, 0.7698], ["Mg", 0.8989, 0.4363, 0.5852], ["O", 0.5456, 0.4648, 0.5799], ["O", 0.7342, 0.1226, 0.6284], ["O", 0.0623, 0.8965, 0.848], ["O", 0.3291, 0.5175, 0.9599], ["O", 0.4416, 0.7572, 0.65], ["P", 0.6696, 0.3732, 0.853], ["O", 0.1815, 0.0428, 0.8922], ["O", 0.869, 0.863, 0.4298], ["O", 0.8578, 0.9928, 0.6739], ["P", 0.5103, 0.5489, 0.5447], ["O", 0.9955, 0.2736, 0.4901], ["O", 0.744, 0.6629, 0.4537], ["O", 0.9475, 0.5135, 0.7709], ["P", 0.5254, 0.5895, 0.8537], ["Mg", 0.3611, 0.4551, 0.7767], ["O", 0.4482, 0.4725, 0.6544], ["O", 0.434, 0.0928, 0.8341], ["P", 0.697, 0.2604, 0.6096], ["Mg", 0.7417, 0.7777, 0.8486], ["O", 0.2278, 0.9953, 0.4757], ["O", 0.98, 0.9716, 0.9168], ["Mg", 0.3294, 0.1071, 0.6502], ["O", 0.7956, 0.9552, 0.96], ["P", 0.4056, 0.147, 0.7915], ["P", 0.054, 0.5892, 0.8899], ["O", 0.1791, 0.2049, 0.6326], ["O", 0.6032, 0.8768, 0.6119], ["P", 0.8836, 0.8765, 0.9341], ["P", 0.942, 0.3728, 0.7514], ["Mg", 0.8235, 0.2819, 0.5135], ["O", 0.8197, 0.8085, 0.9013], ["O", 0.3886, 0.3951, 0.4294], ["O", 0.3927, 0.0612, 0.9201], ["O", 0.9466, 0.5594, 0.9164], ["O", 0.5667, 0.2234, 0.5899], ["Mg", 0.7694, 0.8742, 0.6425], ["Mg", 0.3327, 0.6824, 0.9249], ["P", 0.3495, 0.7563, 0.7653], ["Mg", 0.5038, 0.4527, 0.9387], ["O", 0.637, 0.9448, 0.839], ["O", 0.2407, 0.0586, 0.7009], ["Mg", 0.8657, 0.2143, 0.8284], ["P", 0.8055, 0.1202, 0.672], ["O", 0.3031, 0.7865, 0.4537], ["P", 0.2255, 0.9916, 0.7398], ["Mg", 0.9986, 0.8876, 0.7919], ["O", 0.6545, 0.5185, 0.861], ["Mg", 0.8585, 0.4014, 0.9253], ["O", 0.7461, 0.1125, 0.7963], ["O", 0.3294, 0.8577, 0.8913], ["O", 0.5611, 0.0311, 0.5443], ["O", 0.215, 0.4552, 0.8202], ["P", 0.8079, 0.6087, 0.6326], ["O", 0.9936, 0.0428, 0.4639], ["Mg", 0.1205, 0.1342, 0.4932], ["O", 0.4476, 0.5654, 0.8925], ["P", 0.2918, 0.9702, 0.9152], ["O", 0.9525, 0.2926, 0.958], ["P", 0.2144, 0.3945, 0.8605], ["O", 0.435, 0.7745, 0.9626], ["O", 0.8766, 0.4935, 0.6507], ["O", 0.615, 0.1167, 0.4279], ["O", 0.4693, 0.7186, 0.746], ["Mg", 0.4347, 0.3462, 0.6088], ["O", 0.4644, 0.9863, 0.667], ["O", 0.6309, 0.5597, 0.5137], ["O", 0.6776, 0.5978, 0.6538], ["O", 0.8336, 0.9044, 0.8104], ["O", 0.5293, 0.5982, 0.4469], ["O", 0.0422, 0.3712, 0.7201], ["O", 0.9738, 0.4777, 0.4555], ["O", 0.1143, 0.4334, 0.8893], ["O", 0.2753, 0.3543, 0.5824], ["P", 0.4477, 0.3793, 0.69], ["Mg", 0.5185, 0.6113, 0.6251], ["P", 0.3312, 0.9076, 0.4798], ["O", 0.0284, 0.6138, 0.8459], ["O", 0.1444, 0.4491, 0.5084], ["O", 0.7049, 0.1398, 0.705], ["O", 0.6306, 0.8549, 0.6851], ["O", 0.2889, 0.859, 0.7352], ["O", 0.116, 0.1238, 0.9864], ["O", 0.9135, 0.4468, 0.5263], ["O", 0.35, 0.4104, 0.7208], ["O", 0.407, 0.5033, 0.519], ["Mg", 0.4616, 0.8957, 0.8457], ["O", 0.5679, 0.3208, 0.8793], ["Mg", 0.0479, 0.3067, 0.6633], ["O", 0.3851, 0.0929, 0.5925], ["O", 0.7883, 0.6524, 0.8078], ["Mg", 0.661, 0.2564, 0.7533], ["O", 0.1321, 0.6333, 0.4266], ["O", 0.8656, 0.7309, 0.6436], ["Mg", 0.3005, 0.3513, 0.5179], ["O", 0.5978, 0.6152, 0.99], ["O", 0.5096, 0.1332, 0.7598], ["O", 0.7818, 0.6372, 0.7324], ["O", 0.4667, 0.538, 0.8163], ["Mg", 0.4463, 0.1994, 0.8895], ["O", 0.1611, 0.6577, 0.9066], ["O", 0.498, 0.6749, 0.5655], ["O", 0.3653, 0.8695, 0.5218], ["O", 0.9598, 0.794, 0.9624], ["O", 0.3588, 0.8192, 0.806], ["Mg", 0.7327, 0.4495, 0.6876], ["O", 0.3657, 0.278, 0.7946]]}, "structure_after_r2scan": {"lattice_angstrom": [[10.88, 0.0, 0.0], [0.0, 10.88, 0.0], [0.0, 0.0, 32.719]], "sites_fractional": [["Si", 0.9634, 0.9805, 0.4229], ["Si", 0.2854, 0.2837, 0.4219], ["Si", 0.0346, 0.5279, 0.4135], ["Si", 0.2331, 0.7378, 0.4138], ["Si", 0.5129, 0.0163, 0.4159], ["Si", 0.7149, 0.2291, 0.4212], ["Si", 0.4812, 0.4984, 0.4116], ["Si", 0.779, 0.7549, 0.414], ["Si", 0.1337, 0.3724, 0.3764], ["Si", 0.3739, 0.132, 0.3763], ["Si", 0.1188, 0.8863, 0.377], ["Si", 0.3686, 0.6302, 0.3698], ["Si", 0.6257, 0.3773, 0.3749], ["Si", 0.8669, 0.1267, 0.3772], ["Si", 0.6243, 0.8682, 0.377], ["Si", 0.8856, 0.6224, 0.3714], ["Si", 0.9994, 0.2487, 0.3356], ["Si", 0.2494, 0.0042, 0.3347], ["Si", 0.0054, 0.7562, 0.3327], ["Si", 0.2475, 0.4971, 0.3319], ["Si", 0.5003, 0.2515, 0.3334], ["Si", 0.7484, 0.9982, 0.3345], ["Si", 0.5019, 0.752, 0.3324], ["Si", 0.7518, 0.499, 0.333], ["Si", 0.125, 0.125, 0.291], ["Si", 0.375, 0.375, 0.291], ["Si", 0.125, 0.625, 0.291], ["Si", 0.375, 0.875, 0.291], ["Si", 0.625, 0.125, 0.291], ["Si", 0.875, 0.375, 0.291], ["Si", 0.625, 0.625, 0.291], ["Si", 0.875, 0.875, 0.291], ["Si", 0.0, 0.0, 0.2494], ["Si", 0.25, 0.25, 0.2494], ["Si", 0.0, 0.5, 0.2494], ["Si", 0.25, 0.75, 0.2494], ["Si", 0.5, 0.0, 0.2494], ["Si", 0.75, 0.25, 0.2494], ["Si", 0.5, 0.5, 0.2494], ["Si", 0.75, 0.75, 0.2494], ["Si", 0.125, 0.375, 0.2078], ["Si", 0.375, 0.125, 0.2078], ["Si", 0.125, 0.875, 0.2078], ["Si", 0.375, 0.625, 0.2078], ["Si", 0.625, 0.375, 0.2078], ["Si", 0.875, 0.125, 0.2078], ["Si", 0.625, 0.875, 0.2078], ["Si", 0.875, 0.625, 0.2078], ["Si", 0.0, 0.25, 0.1663], ["Si", 0.25, 0.0, 0.1663], ["Si", 0.0, 0.75, 0.1663], ["Si", 0.25, 0.5, 0.1663], ["Si", 0.5, 0.25, 0.1663], ["Si", 0.75, 0.0, 0.1663], ["Si", 0.5, 0.75, 0.1663], ["Si", 0.75, 0.5, 0.1663], ["Si", 0.125, 0.125, 0.1247], ["Si", 0.375, 0.375, 0.1247], ["Si", 0.125, 0.625, 0.1247], ["Si", 0.375, 0.875, 0.1247], ["Si", 0.625, 0.125, 0.1247], ["Si", 0.875, 0.375, 0.1247], ["Si", 0.625, 0.625, 0.1247], ["Si", 0.875, 0.875, 0.1247], ["Si", 0.9945, 0.0033, 0.0838], ["Si", 0.2538, 0.25, 0.0808], ["Si", 0.001, 0.4954, 0.0812], ["Si", 0.2472, 0.7555, 0.0856], ["Si", 0.4994, 0.9976, 0.0814], ["Si", 0.7513, 0.2502, 0.0832], ["Si", 0.4993, 0.4964, 0.0845], ["Si", 0.7524, 0.7488, 0.0823], ["Si", 0.1326, 0.377, 0.0377], ["Si", 0.3769, 0.1214, 0.037], ["Si", 0.1191, 0.8764, 0.0442], ["Si", 0.374, 0.6304, 0.048], ["Si", 0.6193, 0.367, 0.0422], ["Si", 0.8792, 0.1322, 0.0404], ["Si", 0.6272, 0.8715, 0.0399], ["Si", 0.8684, 0.6164, 0.0391], ["Si", 0.0209, 0.2372, 0.9964], ["Si", 0.2163, 0.0186, 0.0016], ["Si", 0.0204, 0.727, 0.0046], ["Si", 0.2431, 0.5352, 0.0016], ["Si", 0.5259, 0.2241, 0.9952], ["Si", 0.7345, 0.0218, 0.0021], ["Si", 0.5079, 0.7274, 0.0028], ["Si", 0.7136, 0.5108, 0.9993], ["O", 0.6825, 0.9176, 0.7586], ["O", 0.9775, 0.283, 0.7853], ["O", 0.801, 0.586, 0.5879], ["O", 0.2464, 0.9364, 0.9591], ["O", 0.2441, 0.2456, 0.4663], ["O", 0.4839, 0.2904, 0.9535], ["O", 0.9957, 0.7164, 0.7688], ["O", 0.7261, 0.4527, 0.9545], ["O", 0.3049, 0.0668, 0.7766], ["O", 0.4349, 0.2181, 0.5276], ["O", 0.0069, 0.1227, 0.861], ["P", 0.0203, 0.4113, 0.4963], ["P", 0.1661, 0.2677, 0.5901], ["O", 0.4289, 0.2521, 0.6661], ["O", 0.7907, 0.2822, 0.5726], ["P", 0.5362, 0.8637, 0.6495], ["O", 0.28, 0.647, 0.7652], ["Mg", 0.5857, 0.0121, 0.7152], ["O", 0.8964, 0.2287, 0.6679], ["P", 0.6226, 0.6548, 0.4781], ["O", 0.6333, 0.1201, 0.9848], ["O", 0.5802, 0.7195, 0.8568], ["O", 0.586, 0.3643, 0.7101], ["P", 0.7348, 0.9728, 0.7984], ["O", 0.8199, 0.3588, 0.7343], ["P", 0.0649, 0.0094, 0.8779], ["O", 0.7433, 0.292, 0.4629], ["Mg", 0.6585, 0.7469, 0.7311], ["P", 0.4825, 0.1283, 0.5588], ["O", 0.1293, 0.6331, 0.9911], ["O", 0.6802, 0.3503, 0.8054], ["O", 0.5877, 0.7778, 0.4931], ["Mg", 0.1251, 0.5945, 0.7882], ["Mg", 0.5285, 0.852, 0.5486], ["O", 0.814, 0.3363, 0.8673], ["O", 0.4492, 0.9634, 0.4569], ["O", 0.3069, 0.2966, 0.8747], ["O", 0.1431, 0.1882, 0.553], ["O", 0.0565, 0.3538, 0.6013], ["O", 0.1227, 0.9521, 0.7563], ["P", 0.8805, 0.6341, 0.7717], ["Mg", 0.905, 0.4365, 0.585], ["O", 0.5451, 0.4633, 0.5795], ["O", 0.7389, 0.1206, 0.6259], ["O", 0.0767, 0.8994, 0.8514], ["O", 0.3293, 0.5203, 0.962], ["O", 0.4532, 0.754, 0.6489], ["P", 0.6834, 0.3669, 0.8508], ["O", 0.1964, 0.0463, 0.895], ["O", 0.8704, 0.8626, 0.4292], ["O", 0.8726, 0.9946, 0.6689], ["P", 0.5106, 0.5483, 0.5447], ["O", 0.9962, 0.2736, 0.4896], ["O", 0.7461, 0.6628, 0.454], ["O", 0.9574, 0.5047, 0.7728], ["P", 0.5382, 0.5862, 0.8574], ["Mg", 0.3872, 0.4459, 0.7784], ["O", 0.4543, 0.4674, 0.6554], ["O", 0.4464, 0.0817, 0.8351], ["P", 0.7, 0.2581, 0.6087], ["Mg", 0.7551, 0.7781, 0.8484], ["O", 0.2268, 0.9924, 0.4749], ["O", 0.9937, 0.9753, 0.9198], ["Mg", 0.3351, 0.101, 0.6497], ["O", 0.8028, 0.9617, 0.9602], ["P", 0.4234, 0.1397, 0.793], ["P", 0.07, 0.5926, 0.8873], ["O", 0.1834, 0.2012, 0.6319], ["O", 0.6133, 0.8716, 0.6096], ["P", 0.8916, 0.8826, 0.9347], ["P", 0.9509, 0.369, 0.7504], ["Mg", 0.8242, 0.2867, 0.5134], ["O", 0.8296, 0.8199, 0.9005], ["O", 0.3882, 0.3944, 0.429], ["O", 0.407, 0.0625, 0.9235], ["O", 0.9544, 0.561, 0.9096], ["O", 0.57, 0.2233, 0.5887], ["Mg", 0.7821, 0.8704, 0.6403], ["Mg", 0.339, 0.6841, 0.925], ["P", 0.3731, 0.7529, 0.766], ["Mg", 0.5045, 0.4691, 0.947], ["O", 0.6516, 0.9363, 0.8345], ["O", 0.2536, 0.0533, 0.7014], ["Mg", 0.8842, 0.2082, 0.8279], ["P", 0.8131, 0.1188, 0.6691], ["O", 0.3075, 0.7862, 0.4536], ["P", 0.2466, 0.9861, 0.7407], ["Mg", 0.0217, 0.8748, 0.7951], ["O", 0.6633, 0.5093, 0.863], ["Mg", 0.8692, 0.4042, 0.923], ["O", 0.7604, 0.1114, 0.7952], ["O", 0.3427, 0.861, 0.8927], ["O", 0.567, 0.0301, 0.5431], ["O", 0.2256, 0.4416, 0.816], ["P", 0.8136, 0.6016, 0.6338], ["O", 0.9934, 0.0433, 0.4641], ["Mg", 0.122, 0.1332, 0.4938], ["O", 0.4615, 0.5644, 0.8965], ["P", 0.3061, 0.972, 0.9174], ["O", 0.9621, 0.2947, 0.9568], ["P", 0.2271, 0.3906, 0.8579], ["O", 0.4423, 0.7734, 0.9629], ["O", 0.8868, 0.485, 0.6486], ["O", 0.6179, 0.1158, 0.4275], ["O", 0.4939, 0.7113, 0.7481], ["Mg", 0.4372, 0.3433, 0.6095], ["O", 0.4766, 0.9839, 0.6643], ["O", 0.6328, 0.5588, 0.5135], ["O", 0.6862, 0.5837, 0.6558], ["O", 0.8546, 0.9061, 0.8095], ["O", 0.5325, 0.5958, 0.4464], ["O", 0.0497, 0.3741, 0.7183], ["O", 0.9746, 0.4773, 0.4552], ["O", 0.1337, 0.4408, 0.8872], ["O", 0.2803, 0.3489, 0.5813], ["P", 0.4554, 0.3716, 0.6904], ["Mg", 0.5278, 0.6046, 0.6261], ["P", 0.3326, 0.9081, 0.4801], ["O", 0.0612, 0.6211, 0.8428], ["O", 0.1487, 0.4473, 0.5063], ["O", 0.7154, 0.1337, 0.7029], ["O", 0.6428, 0.8522, 0.6828], ["O", 0.3293, 0.8648, 0.7358], ["O", 0.1213, 0.1254, 0.9864], ["O", 0.9185, 0.4485, 0.5261], ["O", 0.3619, 0.4029, 0.7226], ["O", 0.4092, 0.5033, 0.518], ["Mg", 0.4771, 0.8941, 0.8467], ["O", 0.5885, 0.2984, 0.8747], ["Mg", 0.0521, 0.3104, 0.6621], ["O", 0.3897, 0.09, 0.5908], ["O", 0.81, 0.65, 0.8108], ["Mg", 0.6742, 0.2492, 0.7539], ["O", 0.1331, 0.6339, 0.4267], ["O", 0.8708, 0.723, 0.6455], ["Mg", 0.3052, 0.3496, 0.5177], ["O", 0.5951, 0.6055, 0.9898], ["O", 0.5244, 0.1191, 0.7606], ["O", 0.7984, 0.6371, 0.7347], ["O", 0.4721, 0.5393, 0.8206], ["Mg", 0.4565, 0.2051, 0.8938], ["O", 0.1674, 0.6634, 0.9089], ["O", 0.4999, 0.674, 0.5652], ["O", 0.3669, 0.8713, 0.5221], ["O", 0.9594, 0.7931, 0.9631], ["O", 0.3779, 0.8122, 0.8074], ["Mg", 0.7427, 0.4166, 0.6818], ["O", 0.3973, 0.2739, 0.7966]]}, "definitions": "The barrier for holes is the channel's valence edge less the insulator's, and that for electrons is the insulator's conduction edge less the channel's. By our own rule, the glass's valence edge passes over one filled level for every 20 anions, which in oxides usually puts it 0.2 to 0.7 eV under the highest, and with nitrogen can put it further. Its conduction edge passes over up to as many empty levels that are spread over fewer than ten atoms.", "notes_on_the_results": {"why_null": "Most of this design's stacks have no gap, so charge can cross their interfaces and pin the line-up. The mean barriers are left null, as are those of each stack with no gap."}, "run_times": ["r²SCAN and HSE06 on the channel's crystal in our DFT code (8 atoms): 26 s on 16 vCPUs (Intel Xeon).", "melt, quench and vibrations of the glass with PET-MAD, 6 runs (121 atoms): 3,923 to 8,839 s each on 4 vCPUs (AMD EPYC).", "r²SCAN relaxation of the glass in our DFT code, 6 runs (121 atoms): 111 to 966 s each on 16 vCPUs (AMD EPYC, Intel Xeon).", "levels of the glass in our DFT code, once with HSE06 and twice with dielectric-dependent PBE0, 6 runs (121 atoms): 343 to 695 s each on 16 vCPUs (AMD EPYC, Intel Xeon).", "melt and quench of the insulator on the channel with PET-MAD, 10 runs (236 atoms): 563 to 3,127 s each on 16 vCPUs (AMD EPYC, Intel Xeon).", "r²SCAN relaxation of the stack in our DFT code, 10 runs (236 atoms): 130 to 416 s each on 16 vCPUs (AMD EPYC, Intel Xeon)."]}